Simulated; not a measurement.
{"formula": "BaTiSi3O9", "space_group": "P-6c2", "property": "electric field gradients and quadrupole couplings", "method": {"name": "r²SCAN", "program": "dft", "known_error": "In our tests on 74 crystals, 83 quadrupole couplings of various elements lay typically 10% from the measured ones, and within 25% four times in five, though small ones can be far off."}, "notes": ["The gradients are for atoms at rest. Vzz is the tensor's principal value of largest size. A coupling is the size of eQVzz/h, for the isotope's tabulated quadrupole moment Q (Stone, IAEA, INDC(NDS)-0833, 2021). A site's number counts its element's sites in the structure's order.", "The remaining notes are on the crystal's structure and ground state.", "In a wide-gap oxide of Ti, V, Nb, Ta, Mo or W, the gap in r²SCAN is typically 0 to 15% below the measured edge of absorption, by our tests."], "structure": {"cell": {"a": 6.653, "c": 9.797}, "sites": [["Ba", "2a", 0, 0, 0], ["Ti", "2c", "1/3", "2/3", 0], ["Si", "6k", 0.448, 0.0443, 0.25], ["O", "6k", 0.4124, 0.2723, 0.25], ["O", "12l", 0.0969, 0.421, 0.1131]], "relaxed_in": "r²SCAN", "starting_structure": "a measured one from the Crystallography Open Database"}, "values": {"sites": {"Ba": {"Vzz_1e21_V_per_m2": 15.0, "asymmetry": 0.0, "isotope": "137Ba", "quadrupole_coupling_size_MHz": 85.6, "highest_NQR_line_MHz": 42.8}, "Ti": {"Vzz_1e21_V_per_m2": -0.43, "asymmetry": 0.0, "Vzz_axis": "along c", "isotope": "49Ti", "quadrupole_coupling_size_MHz": 2.59, "highest_NQR_line_MHz": 0.556}, "Si": {"Vzz_1e21_V_per_m2": 2.84, "asymmetry": 0.56}, "O1": {"Vzz_1e21_V_per_m2": 7.8, "asymmetry": 0.39, "isotope": "17O", "quadrupole_coupling_size_MHz": 4.83, "highest_NQR_line_MHz": 1.41}, "O2": {"Vzz_1e21_V_per_m2": 5.2, "asymmetry": 0.43, "isotope": "17O", "quadrupole_coupling_size_MHz": 3.22, "highest_NQR_line_MHz": 0.933}}}, "ground_state": {"method": "r²SCAN", "program": "dft", "energy_above_hull_meV_per_atom": 0, "magnetic_order": "none"}, "run_times": {"this_property": ["r²SCAN single point with electric field gradients (28 atoms, 144 k-points): 29 s on 4 vCPUs (AMD EPYC)."]}}